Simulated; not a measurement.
{"formula": "BiZn2VO6", "space_group": "P-1", "property": "Seebeck coefficient against doping and temperature", "of": {"carriers": "electrons"}, "method": {"name": "Boltzmann equation at a constant relaxation time, on r²SCAN's bands with spin–orbit coupling", "program": "The DFT code and BoltzTraP2 26.3.1"}, "notes": ["BoltzTraP2 interpolated the bands from 253 k-points that symmetry leaves distinct, and misses further points near the edges by about 1 meV.", "Each mass is that of one parabolic band with as many electrons and the same conductivity or Seebeck coefficient.", "The values without an axis are for grains of all orientations side by side. In so low a symmetry the axes are the conductivity's principal ones, which are found anew at each doping and temperature.", "While one sign of carrier conducts, the coefficient depends on how the relaxation time changes with energy, and not on its length. The second set of values has scattering in proportion to the density of states, which in doped crystals missed measurements by more, nearly always falling short, and sometimes had the wrong sign.", "Doping only moves the Fermi level in the static crystal's bands, which is crude at 10²¹ per cm³. Phonon drag and polarons are left out, and whether the crystal can be so doped or so heated isn't calculated."], "caution": "Some of these results are doubtful; see the notes after them.", "structure": {"cell": {"a": 5.725, "b": 6.863, "c": 6.897, "alpha": 80.32, "beta": 79.11, "gamma": 80.56}, "sites": [["Bi", "2i", 0.2157, 0.2963, 0.2147], ["Zn", "2i", 0.2762, 0.9082, 0.5885], ["Zn", "2i", 0.2792, 0.3876, 0.6719], ["V", "2i", 0.2284, 0.8052, 0.1148], ["O", "2i", 0.009, 0.3131, 0.8941], ["O", "2i", 0.135, 0.6605, 0.6209], ["O", "2i", 0.1393, 0.9848, 0.279], ["O", "2i", 0.3373, 0.9058, 0.8823], ["O", "2i", 0.3581, 0.1904, 0.494], ["O", "2i", 0.4448, 0.6222, 0.1944]], "relaxed_in": "r²SCAN", "starting_structure": "a calculated one from the Materials Project"}, "values": {"net_doping_per_cm3": [1e+18, 1e+19, 1e+20, 1e+21], "seebeck_coefficient_microvolt_per_K": {"300 K": [-732, -534, -336, -143], "600 K": [-787, -588, -390, -191], "900 K": [-813, -615, -416, -217]}, "seebeck_coefficient_with_scattering_by_density_of_states_microvolt_per_K": {"300 K": [-700, -501, -304, -118], "600 K": [-768, -570, -372, -177], "900 K": [-800, -602, -404, -206]}, "seebeck_coefficient_by_axis_microvolt_per_K": {"best conducting": {"300 K": [-736, -538, -339, -143], "600 K": [-783, -584, -386, -185], "900 K": [-808, -609, -411, -210]}, "second": {"300 K": [-706, -508, -310, -117], "600 K": [-777, -578, -380, -188], "900 K": [-816, -618, -419, -223]}, "third": {"300 K": [-770, -572, -376, -197], "600 K": [-830, -631, -432, -230], "900 K": [-839, -641, -442, -239]}}, "conductivity_over_relaxation_time_1e18_per_ohm_m_s": {"300 K": [0.0059, 0.059, 0.59, 5.5], "600 K": [0.0048, 0.048, 0.47, 4.4], "900 K": [0.0039, 0.039, 0.38, 3.6]}, "conductivity_over_relaxation_time_by_axis_1e18_per_ohm_m_s": {"best conducting": {"300 K": [0.013, 0.12, 1.2, 12], "600 K": [0.01, 0.1, 1.0, 9.3], "900 K": [0.008, 0.08, 0.79, 7.4]}, "second": {"300 K": [0.0039, 0.039, 0.38, 3.1], "600 K": [0.0027, 0.027, 0.27, 2.4], "900 K": [0.0022, 0.022, 0.21, 2.0]}, "third": {"300 K": [0.0013, 0.013, 0.13, 1.4], "600 K": [0.0015, 0.015, 0.16, 1.6], "900 K": [0.0015, 0.015, 0.15, 1.5]}}, "fermi_level_above_the_conduction_band_bottom_eV": {"300 K": [-0.16, -0.1, -0.04, 0.03], "600 K": [-0.38, -0.26, -0.14, 0.0], "900 K": [-0.6, -0.42, -0.25, -0.05]}, "conductivity_mass_in_electron_masses": {"300 K": [4.8, 4.8, 4.8, 5.1], "600 K": [5.9, 5.9, 5.9, 6.3], "900 K": [7.3, 7.3, 7.3, 7.8]}, "seebeck_mass_in_electron_masses": {"300 K": [6.3, 6.3, 6.3, 5.7], "600 K": [4.8, 4.8, 4.8, 4.4], "900 K": [4.0, 4.0, 3.9, 3.7]}, "highest_power_factor_over_relaxation_time_1e10_W_per_m_K2_s": {"300 K": 12, "600 K": 16, "900 K": 17}, "doping_at_that_power_factor_per_cm3": {"300 K": 7e+20, "600 K": 1e+21, "900 K": 1e+21}, "seebeck_coefficient_at_that_power_factor_microvolt_per_K": {"300 K": -171, "600 K": -191, "900 K": -217}, "gap_of_these_bands_eV": 2.99}, "ground_state": {"method": "r²SCAN", "program": "dft", "energy_above_hull_meV_per_atom": 3, "magnetic_order": "none"}, "notes_on_the_results": {"notes": ["The bands have a gap of 2.99 eV, against a gap of 3.02 eV without spin–orbit coupling.", "Within 0.3 eV of their bottom, the conduction bands have minima at the zone-boundary point k = (0, 0.5, 0.5) (one valley), at the zone-boundary point k = (0.5, 0, 0) (one valley, 0.08 eV higher), at a point near k = (0.24, 0.5, 0.15) (2 valleys, 0.16 eV higher) and at the zone-boundary point k = (0, 0.5, 0) (one valley, 0.29 eV higher). Here k is in the reciprocal axes of the conventional cell. Valleys with a barrier of under 15 meV between them count as one.", "The highest power factor is sought among the dopings of 10¹⁷ to 10²¹ per cm³ that give the coefficient the carriers' own sign, and leave the Fermi level within 0.5 eV of the gap. At 600 and 900 K it is still rising at one of those limits.", "The remaining notes are on the crystal's structure and ground state.", "Without spin–orbit coupling, a wide gap in r²SCAN of an oxide of Bi is typically within about 10% of the measured edge of absorption."], "on_the_method": {"known_error": "In our only tests with gaps over 1 eV in r²SCAN, on three oxides and TiCoSb, whose gaps reach 2.2 eV, it fell short of all 14 measured coefficients, typically by a third."}}, "run_times": {"this_property": ["r²SCAN+SOC single point with band energies, 2 runs (20 atoms, 36 k-points): 51 s (bands at 85 k-points) and 1.7 min (bands at 204 k-points) on 16 vCPUs (AMD EPYC).", "BoltzTraP2, band interpolation and Boltzmann transport (20 atoms, 16 bands, 253 irreducible k-points): 5 s on 4 vCPUs (Intel Xeon).", "BoltzTraP2, band interpolation and search for valleys (20 atoms, 16 bands, 253 irreducible k-points): 2 s on 4 vCPUs (Intel Xeon).", "Together these used 41 vCPU-minutes."]}}